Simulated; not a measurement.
{"formula": "Pd2TiIn", "space_group": "Fm-3m", "property": "vacancy", "of": {"defect": "In vacancy", "charge": 0}, "method": {"name": "r²SCAN supercell, relaxed in a fixed cell", "program": "dft", "known_error": "In 25 pure metals the vacancy's energy was 0.3 eV from the measured one on average and up to 1.1 eV off; no alloy or metallic compound was checked, and of magnetic compounds only two oxides, whose O vacancies were 0.3 and 0.9 eV too high."}, "notes": ["It is in a supercell of 64 atoms that repeats every 11.1 Å.", "In the compound the chemical potential of In is at most its element's, and wherever it is lower, the vacancy costs less by as much."], "caution": "Some of these results are doubtful; see the notes after them.", "structure": {"cell": {"a": 6.401}, "sites": [["Pd", "8c", 0.25, 0.25, 0.25], ["Ti", "4a", 0, 0, 0], ["In", "4b", 0.5, 0.5, 0.5]], "relaxed_in": "r²SCAN", "starting_structure": "a calculated one from the Materials Cloud three-dimensional crystals database, as copied in the data set Massive Atomic Diversity"}, "values": {"formation_energy_with_its_atom_put_in_its_element_eV": 1.89, "the_same_with_no_atom_moved_eV": 2.67, "element_as": "tetragonal In (space group I4/mmm)", "change_of_net_moment_muB": 0.0}, "ground_state": {"method": "r²SCAN", "program": "dft", "energy_above_hull_meV_per_atom": 0, "magnetic_order": "none"}, "notes_on_the_results": {"notes": ["Relaxing moves the nearest atoms: 8 Pd by 0.28 Å inwards; 6 Ti by 0.01 Å outwards.", "A learned potential (PET-OMat) gave DFT its first guess. It finds the crystal itself ready to distort, which may be its own error, so it didn't look for other minima, and one may be lower.", "The remaining notes are on the crystal's structure and ground state.", "Learned potentials relaxed some other structures of this formula and put them higher, and DFT didn't calculate them, so one may still be lower."]}, "run_times": {"this_property": ["The learned potential PET-OMat, relaxations of a supercell with a vacancy (63 atoms, 1 defect position): 54 s on 16 vCPUs (AMD EPYC).", "r²SCAN relaxation in a fixed cell, 2 runs (3×3×3 k-mesh, 4 steps): 16 s (63 atoms) and 16 s (64 atoms) on 16 vCPUs (AMD EPYC).", "r²SCAN single point, 4 runs (63 atoms): from 14 s (3×3×3 k-mesh) to 44 s (6×6×6 k-mesh) on 16 vCPUs (AMD EPYC), summing to 1.9 min.", "r²SCAN single point, 2 runs (4 atoms): 3 s (432 k-points) and 4 s (3,456 k-points) on 4 vCPUs.", "Together these used 54 vCPU-minutes.", "Its runs, timed or not, include those on the perfect crystal, but not any shared ones behind its element's energy."]}}